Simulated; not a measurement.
{"formula": "Y2Au5F21", "space_group": "P2/c", "property": "point defect", "of": {"defect": "F vacancy", "site": ["F", "2b", 0.5, 0.5, 0]}, "method": {"name": "r²SCAN supercell at one k-point, searched from several starting structures in PBEsol, corrected for its size, and set against HSE06's band edges", "program": "VASP 6.6.1, with our DFT code for the band edges and the permittivity, and pydefect 0.10.1 for the correction", "known_error": "Seven anion vacancies' levels were 0.6 eV from measured ones on average; formation energies were 0.5 eV off for Schottky and Frenkel pairs, nearly all in halides, and a like calculation of neutral oxygen vacancies was 0.8 eV off."}, "notes": ["The band edges are HSE06's, by our DFT code, 4.1 eV apart. Aligned by the mean electrostatic potential, HSE06's valence-band top lies 1.08 eV below r²SCAN's, and its conduction-band bottom 0.67 eV above r²SCAN's, whose gap is 2.39 eV with the supercell's settings. These values leave out spin–orbit coupling, which narrows the ground state's gap by 0.14 eV. Unless it is said below, a deep level stays put while those edges move, so its depth changes by that edge's shift.", "The remaining notes are on the crystal's structure and ground state.", "In our tests on compounds of Rh, Ir, Pd, Pt or Au with oxygen or a halogen, the gap in r²SCAN was typically 30 to 50% narrower than HSE06's, which may itself be too wide.", "With spin–orbit coupling a gap in r²SCAN is usually too narrow, so it needn't be nearer the real one than the gap without."], "caution": "Some of these results are doubtful; see the notes after them.", "structure": {"cell": {"a": 9.006, "b": 7.952, "c": 14.763, "beta": 126.43}, "sites": [["Y", "4g", 0.3137, 0.3296, 0.4983], ["Au", "2e", 0, 0.9738, 0.25], ["Au", "4g", 0.1931, 0.4387, 0.7072], ["Au", "4g", 0.3728, 0.1736, 0.0976], ["F", "2b", 0.5, 0.5, 0], ["F", "4g", 0.0342, 0.46, 0.416], ["F", "4g", 0.101, 0.1983, 0.8619], ["F", "4g", 0.1028, 0.1422, 0.369], ["F", "4g", 0.1939, 0.2953, 0.6018], ["F", "4g", 0.1922, 0.4145, 0.311], ["F", "4g", 0.2437, 0.1636, 0.1628], ["F", "4g", 0.3608, 0.417, 0.1056], ["F", "4g", 0.3789, 0.0681, 0.5913], ["F", "4g", 0.4135, 0.3198, 0.8224], ["F", "4g", 0.4826, 0.1739, 0.4621]], "relaxed_in": "r²SCAN", "starting_structure": "a measured one from the Crystallography Open Database"}, "values": {"stable_charges": null, "transition_levels": null, "formation_energy_with_fermi_level_at_valence_band_top_eV": null, "formation_energy_with_fermi_level_in_mid_gap_eV": null}, "ground_state": {"method": "r²SCAN", "program": "our DFT code", "energy_above_hull_meV_per_atom": 0, "magnetic_order": "none"}, "notes_on_the_results": {"notes": ["Charges from +1 to −1 were calculated, in a supercell of 112 atoms whose images lie 12.0 Å apart. There, at one mean-value k-point, away from Γ, VASP relaxed seven defect structures with PBEsol, and then, with r²SCAN, the best at each charge that the defect held. A relaxation stops, often at its first step in the second functional, once it is predicted to gain under 4 meV more in the first or 8 meV in the second, and that gain is counted. One that runs out of steps may have up to 50 meV left. The size correction (after Kumagai and Oba) uses a static permittivity of 5.1 to 6.3 by axis. Of two sites it is on the one that is lowest at a charge of +1, by 0.20 eV in PBEsol. Its other charges were started only there, and on another site its levels may differ. Of the eleven sites that F has, only three were calculated.", "The defect's levels aren't settled, since at a charge of −1 a run didn't finish or didn't settle.", "The study goes on without counting those runs of the defect, so none of the numbers below is settled. That leaves no calculated state at a charge of −1, though one there may be stable. It may lie far lower, so any formation energy below may be far too high, and any charge beyond those that were calculated is a guess. As the Fermi level rises through the gap, the defect's charge goes from +1 to 0. (+1/0) lies 2.87 eV above the valence-band top and 1.27 eV below the conduction-band bottom. A missing state could only deepen the donor level.", "At a charge of +1, its 2 nearest Y (at first 2.15 Å away) move about 0.35 Å outwards, and its 4 nearest F (at first 2.60 Å away) move about 0.4 Å inwards. At a charge of 0, with one unpaired electron and 62% of the atoms' spin on two Au, its 2 nearest Y (at first 2.15 Å away) move about 0.3 Å outwards, and its 4 nearest F (at first 2.60 Å away) move about 0.45 Å inwards.", "Formation energy, not settled: 0.37 eV with the Fermi level in mid-gap (−1.70 eV at the valence-band top and 1.17 eV at the conduction-band bottom), under the conditions of growth that favour the defect most, with a chemical potential, counted from the element at 0 K, of −1.57 eV for F, in equilibrium with elemental Au and solid YF₃ from the Materials Project. Under the conditions that favour it least, it costs 0.48 eV more. Where the energy is below zero, the defect would form until it had moved the Fermi level.", "At a charge of 0 the defect can capture a hole from the valence-band top, which frees 2.87 eV. Its luminescence isn't settled, since its levels aren't, so these numbers are only for information. The atoms then move, by 2.4 amu^½ Å in mass-weighted distance, and give 0.83 eV to phonons, so the emission peaks at 2.04 eV. Of that relaxation, 0.28 eV is the correction for the cell's size, mostly for the ions' polarisation beyond it. The motion and its forces are only those within the cell. By the forces that set off that motion, the phonons' mean energy is 65 meV, and so the Huang–Rhys factor is 13. That makes the band 0.55 eV wide at half its height in the cold, and 0.59 eV at 300 K. The two states' parabolas cross 1.2 eV up, which is the classical barrier to capture without light. Any error in HSE06's gap passes into these energies.", "At a charge of −1 at least one starting structure didn't settle, or rearranged the whole cell, and is left out. It didn't settle on every site, so a lower one may have been missed.", "The remaining notes are on the crystal's structure and ground state.", "The ground state's band edges weren't searched for again with spin–orbit coupling, so its gap with that may be too wide."]}, "run_times": {"this_property": ["Our DFT code, r²SCAN single point (56 atoms, 18 k-points): 17 s on 16 vCPUs (AMD EPYC).", "Our DFT code, HSE06 single point with band energies (56 atoms, 12 k-points, bands at 1 k-point): 5.2 min on 32 vCPUs (AMD EPYC).", "Our DFT code, r²SCAN single point with band energies (56 atoms, 24 k-points, bands at 4 k-points): 22 s on 16 vCPUs (AMD EPYC).", "Our DFT code, r²SCAN DFPT Γ-point phonons, permittivity and Born charges with their ground state (56 atoms, 24 k-points, further k-points of its own for the field's response): 10 min on 16 vCPUs (AMD EPYC).", "pydefect, finite-size charge corrections, 7 runs: 2 to 3 s each on 4 vCPUs, summing to 16 s.", "Its runs, timed or not, include those on the perfect crystal, and any on an element, but not those behind its hull of competing phases."]}}